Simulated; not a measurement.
{"formula": "Ba2Nb2O7", "space_group": "C2/m", "property": "dielectric response", "method": {"name": "r²SCAN perturbation theory, at 0 K", "program": "dft", "known_error": "In our tests against measurements, in r²SCAN, electronic permittivities under 5, in transition metals' compounds, were typically 10% off (4 crystals), and static ones under 20 were 4% off (85, mostly measured at room temperature)."}, "notes": ["The indices and the reflectance, at normal incidence, hold well below the gap and above the vibrations, and the polarisability is by Clausius and Mossotti's relation. A single permittivity is a mean over directions, and the single index and the reflectance follow from the mean electronic permittivity. The principal indices are listed lowest first, and the birefringence is their spread.", "Tensors have x along a and y in the plane of a and b, and a Born tensor is that of the atom at its site's listed position, with a row for each direction of the field. An element's sites are numbered in the structure's order.", "The listed frequencies are harmonic, at Γ and transverse, with each degenerate set given once. Stability away from Γ wasn't calculated.", "The remaining notes are on the crystal's structure and ground state.", "In a wide-gap oxide of Ti, V, Nb, Ta, Mo or W, the gap in r²SCAN is typically 0 to 15% below the measured edge of absorption, by our tests."], "caution": "The crystal's structure or ground state is in some doubt; see the notes after the results.", "structure": {"cell": {"a": 8, "b": 10.5, "c": 5.454, "beta": 101.44}, "sites": [["Ba", "4g", 0, 0.3024, 0], ["Nb", "4i", 0.2239, 0, 0.4161], ["O", "2c", 0, 0, 0.5], ["O", "4i", 0.3845, 0, 0.7057], ["O", "8j", 0.2411, 0.1432, 0.2315]], "relaxed_in": "r²SCAN", "starting_structure": "a calculated one from the Alexandria database"}, "values": {"static_permittivity": 7.98, "electronic_permittivity": 3.1, "ionic_permittivity": 4.88, "refractive_index": 1.76, "principal_refractive_indices": [1.751, 1.754, 1.779], "birefringence": 0.028, "reflectance_below_the_gap": 0.076, "electronic_polarisability_Å3_per_formula_unit": 22.1, "static_permittivity_tensor": [[8.35, 0, -0.32], [0, 7.5, 0], [-0.32, 0, 8.1]], "electronic_permittivity_tensor": [[3.15, 0, 0.04], [0, 3.08, 0], [0.04, 0, 3.09]], "born_charges_e": [{"site": "Ba", "mean": 2.85, "tensor": [[2.82, 0, 0.11], [0, 2.94, 0], [0.07, 0, 2.8]]}, {"site": "Nb", "mean": 4.27, "tensor": [[4.7, 0, -0.03], [0, 3.98, 0], [0, 0, 4.13]]}, {"site": "O1", "mean": -2.24, "tensor": [[-5.11, 0, 1.08], [0, -0.69, 0], [1.1, 0, -0.93]]}, {"site": "O2", "mean": -2.03, "tensor": [[-1.83, 0, -1.22], [0, -1.29, 0], [-1.14, 0, -2.98]]}, {"site": "O3", "mean": -1.99, "tensor": [[-1.57, -0.2, 0.3], [-0.12, -2.64, 1.29], [0.26, 1.33, -1.74]]}], "infrared_active_frequencies_cm-1": [89, 97, 121, 134, 138, 181, 258, 277, 310, 323, 387, 699, 723, 726, 890], "permittivity_that_each_adds": [0.35, 0.54, 0.72, 0.95, 0.04, 0.47, 0.28, 0.06, 0.07, 0.26, 0.0, 0.39, 0.35, 0.39, 0.01], "other_optical_frequencies_cm-1": [56, 87, 90, 121, 146, 182, 209, 249, 266, 311, 324, 380, 737, 746, 856], "highest_polar_longitudinal_frequency_cm-1": 904}, "ground_state": {"method": "r²SCAN", "program": "dft", "energy_above_hull_meV_per_atom": 105, "magnetic_order": "none"}, "notes_on_the_results": {"notes": ["Of the 4.88 that the ions add to the mean permittivity, 0.95 comes from the vibration at 134 cm⁻¹ (kinetic energy 43% Ba, 32% O and 25% Nb), 0.72 from that at 121 cm⁻¹ (50% Ba, 37% Nb and 13% O) and 0.54 from that at 97 cm⁻¹ (60% O, 28% Ba and 13% Nb). The lowest vibration that adds 0.1 or more is at 89 cm⁻¹ (87% O), and adds 0.35. The polar vibrations' mean frequency, weighted by what each adds and taken over inverse squares, is 146 cm⁻¹.", "The lowest optical vibration's kinetic energy is 84% Ba, and the highest one's 100% O.", "The structure's symmetry forbids piezoelectricity.", "The remaining notes are on the crystal's structure and ground state.", "Another structure of this formula, one built by analogy with a form of Sr₂Nb₂O₇, in space group Cmc2_1, lies 95 meV per atom below the crystal."]}, "run_times": {"this_property": ["r²SCAN DFPT Γ-point phonons, permittivity and Born charges with their ground state (11 atoms, 48 k-points, further k-points of its own for the field's response): 5 s on one H100 GPU."]}}